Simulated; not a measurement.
{"formula": "C8H4K2O4", "space_group": "P2_1/c", "property": "effective masses", "method": {"name": "r²SCAN+rVV10 without spin–orbit coupling or phonons, as the bare bands' conductivity masses, averaged over each edge's carriers at 300 K", "program": "The DFT code and BoltzTraP2 26.3.1"}, "notes": ["A carrier's mass is the harmonic mean over directions.", "The distance to the next band is the least at one k-point, among the states within 0.1 eV of the edge.", "A density-of-states mass gives the effective density of states at 300 K, and can lie under the conductivity mass where a band isn't parabolic.", "The remaining notes are on the crystal's structure and ground state.", "The gap in r²SCAN+rVV10 is typically 20 to 30% too narrow, by our tests."], "caution": "Some of these results are doubtful; see the notes after them.", "values": {"electron_mass_mₑ": 6.9, "electron_masses_by_direction_mₑ": {"along b": 3.6, "along c": 7.4, "normal to the bc plane": 48}, "electron_density_of_states_mass_mₑ": 5.9, "effective_density_of_conduction_states_at_300_K_per_cm3": 3.6e+20, "conduction_bottom_at": "Γ", "distance_to_the_next_conduction_band_eV": 0.0, "hole_mass_mₑ": 7.7, "hole_masses_by_direction_mₑ": {"at 10° from [10−1]": 4.3, "at 5° from [101]": 7.6, "along b": 41}, "hole_density_of_states_mass_mₑ": 11, "effective_density_of_valence_states_at_300_K_per_cm3": 8.9e+20, "valence_top_at": "Γ", "distance_to_the_next_valence_band_eV": 0.0}, "structure": {"cell": {"a": 10.574, "b": 3.841, "c": 11.412, "beta": 114.55}, "sites": [["K", "4e", 0.1095, 0.1858, 0.1617], ["H", "4e", 0.3525, 0.7774, 0.7928], ["H", "4e", 0.4063, 0.1031, 0.6627], ["C", "4e", 0.2173, 0.714, 0.9469], ["C", "4e", 0.3635, 0.5998, 0.9748], ["C", "4e", 0.4174, 0.6543, 0.8835], ["C", "4e", 0.4476, 0.0567, 0.5916], ["O", "4e", 0.1455, 0.6646, 0.3362], ["O", "4e", 0.1745, 0.6813, 0.0344]], "relaxed_in": "r²SCAN+rVV10", "starting_structure": "a measured one from the Crystallography Open Database"}, "ground_state": {"method": "r²SCAN+rVV10", "program": "dft", "energy_above_hull_meV_per_atom": 122, "magnetic_order": "none"}, "notes_on_the_results": {"on_the_method": {"known_error": "We have no test on bands as narrow as its electrons' and holes', whose masses depend strongly on the functional, and whose real carriers often hop as small polarons."}}, "run_times": {"this_property": ["r²SCAN+rVV10 single point with band energies, 6 runs (36 atoms, 24 k-points): from 8 s (bands at 1 k-point) to 33 s (bands at 320 k-points) on 16 vCPUs (AMD EPYC), summing to 2.1 min.", "BoltzTraP2, band interpolation and Boltzmann transport (36 atoms, 11 bands, 389 irreducible k-points): 5 s on 4 vCPUs (Intel Xeon).", "Together these used 34 vCPU-minutes."]}}